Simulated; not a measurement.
{"formula": "Ca2Pd4ZnSi3", "space_group": "P-4m2", "property": "electric field gradients and quadrupole couplings", "method": {"name": "r²SCAN", "program": "our DFT code", "known_error": "In our tests on 74 crystals, 83 quadrupole couplings of various elements lay typically 10% from the measured ones, and within 25% four times in five, though small ones can be far off."}, "notes": ["The gradients are for atoms at rest. Vzz is the tensor's principal value of largest size. A coupling is the size of eQVzz/h, for the isotope's tabulated quadrupole moment Q (Stone, IAEA, INDC(NDS)-0833, 2021). A site's number counts its element's sites in the structure's order."], "caution": "Some of these results are doubtful; see the notes after them.", "structure": {"cell": {"a": 4.248, "c": 9.816}, "sites": [["Ca", "2g", 0, 0.5, 0.2516], ["Pd", "1a", 0, 0, 0], ["Pd", "1b", 0.5, 0.5, 0], ["Pd", "2g", 0, 0.5, 0.6333], ["Zn", "1c", 0.5, 0.5, 0.5], ["Si", "1d", 0, 0, 0.5], ["Si", "2g", 0, 0.5, 0.8752]], "relaxed_in": "r²SCAN", "starting_structure": "a calculated one from the Alexandria database"}, "values": {"sites": {"Ca": {"Vzz_1e21_V_per_m2": 0.68, "asymmetry": 0.51, "isotope": "43Ca", "quadrupole_coupling_size_MHz": 0.67, "highest_NQR_line_MHz": 0.14}, "Pd1": {"Vzz_1e21_V_per_m2": 4.59, "asymmetry": 0.0, "isotope": "105Pd", "quadrupole_coupling_size_MHz": 73.2, "highest_NQR_line_MHz": 22.0}, "Pd2": {"Vzz_1e21_V_per_m2": 4.87, "asymmetry": 0.0, "isotope": "105Pd", "quadrupole_coupling_size_MHz": 77.7, "highest_NQR_line_MHz": 23.3}, "Pd3": {"Vzz_1e21_V_per_m2": 7.03, "asymmetry": 0.62, "isotope": "105Pd", "quadrupole_coupling_size_MHz": 112, "highest_NQR_line_MHz": 31.6}, "Zn": {"Vzz_1e21_V_per_m2": 2.8, "asymmetry": 0.0, "Vzz_axis": "along c", "isotope": "67Zn", "quadrupole_coupling_size_MHz": 8.27, "highest_NQR_line_MHz": 2.48}, "Si1": {"Vzz_1e21_V_per_m2": -1.72, "asymmetry": 0.0}, "Si2": {"Vzz_1e21_V_per_m2": -0.78, "asymmetry": 0.37}}}, "ground_state": {"method": "r²SCAN", "program": "our DFT code", "energy_above_hull_meV_per_atom": 24, "magnetic_order": "none"}, "notes_on_the_results": {"notes": ["The gradient at Pd1, Pd2 and Pd3 is what is left of large parts that cancel. In our repeats of gradients over 0.3 × 10²¹ V/m² that passed our other checks, our DFT code's and VASP's sizes differed by over a quarter at 3 of 36 sites of Pd and 12 of 55 of Pt.", "At Ca, Pd1, Pd2, Pd3, Si1 and Si2, a coarser mesh of k-points may change the gradient by up to a quarter, or by 0.04 × 10²¹ V/m² where it is small."]}, "run_times": {"this_property": ["Our DFT code, r²SCAN single point with electric field gradients (10 atoms, 2,250 k-points): 23 s on 16 vCPUs (AMD EPYC).", "Our DFT code, r²SCAN single point with electric field gradients (10 atoms, 1,024 k-points): 47 s on 4 vCPUs (AMD EPYC).", "Together these used 9.3 vCPU-minutes."]}}